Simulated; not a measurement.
{"formula": "BaAg2SnSe3S", "space_group": "P1", "property": "Seebeck coefficient against doping and temperature", "of": {"carriers": "holes"}, "method": {"name": "Boltzmann equation at a constant relaxation time, on HSE06's bands with spin–orbit coupling, as our own script fitted them to its levels and r²SCAN's", "program": "The DFT code and BoltzTraP2 26.3.1", "known_error": "In our tests on 16 doped crystals with gaps under 1 eV in r²SCAN, it missed 66 measured coefficients by 20 μV/K in the median, and nine in ten by under 70."}, "notes": ["BoltzTraP2 interpolated the bands from 377 k-points that symmetry leaves distinct, and misses further points near the edges by about 1 meV.", "Each mass is that of one parabolic band with as many holes and the same conductivity or Seebeck coefficient.", "The values without an axis are for grains of all orientations side by side. In so low a symmetry the axes are the conductivity's principal ones, which are found anew at each doping and temperature.", "While one sign of carrier conducts, the coefficient depends on how the relaxation time changes with energy, and not on its length. The second set of values has scattering in proportion to the density of states, which in doped crystals missed measurements by more, nearly always falling short, and sometimes had the wrong sign.", "The highest power factor is sought among the dopings of 10¹⁷ to 10²¹ per cm³ that give the coefficient the carriers' own sign, and leave the Fermi level within 0.5 eV of the gap.", "Doping only moves the Fermi level in the static crystal's bands, which is crude at 10²¹ per cm³. Phonon drag and polarons are left out, and whether the crystal can be so doped or so heated isn't calculated.", "The remaining notes are on the crystal's structure and ground state.", "r²SCAN+rVV10 puts Cu's and Ag's filled d levels too high, so such a compound's gap is typically 0.6 to 1.1 eV too narrow, and can close."], "caution": "Some of these results are doubtful; see the notes after them.", "values": {"net_doping_per_cm3": [1e+18, 1e+19, 1e+20, 1e+21], "seebeck_coefficient_microvolt_per_K": {"300 K": [374, 187, 57, null], "600 K": [466, 272, 107, null], "900 K": [517, 326, 148, null]}, "seebeck_coefficient_with_scattering_by_density_of_states_microvolt_per_K": {"300 K": [324, 143, 32, null], "600 K": [413, 221, 66, null], "900 K": [458, 270, 98, null]}, "seebeck_coefficient_by_axis_microvolt_per_K": {"best conducting": {"300 K": [375, 187, 57, null], "600 K": [467, 272, 107, null], "900 K": [518, 326, 147, null]}, "second": {"300 K": [375, 187, 57, null], "600 K": [466, 272, 107, null], "900 K": [515, 326, 148, null]}, "third": {"300 K": [374, 186, 57, null], "600 K": [466, 272, 107, null], "900 K": [515, 326, 148, null]}}, "conductivity_over_relaxation_time_1e18_per_ohm_m_s": {"300 K": [0.074, 0.73, 6.6, null], "600 K": [0.07, 0.69, 6.4, null], "900 K": [0.066, 0.65, 6.1, null]}, "conductivity_over_relaxation_time_by_axis_1e18_per_ohm_m_s": {"best conducting": {"300 K": [0.099, 0.98, 8.9, null], "600 K": [0.094, 0.93, 8.7, null], "900 K": [0.089, 0.88, 8.3, null]}, "second": {"300 K": [0.081, 0.8, 7.3, null], "600 K": [0.077, 0.76, 7.1, null], "900 K": [0.073, 0.72, 6.8, null]}, "third": {"300 K": [0.04, 0.4, 3.6, null], "600 K": [0.038, 0.38, 3.5, null], "900 K": [0.036, 0.36, 3.3, null]}}, "undoped_seebeck_coefficient_microvolt_per_K": {"600 K": -126, "900 K": -52}, "undoped_seebeck_coefficient_with_scattering_by_density_of_states_microvolt_per_K": {"600 K": -334, "900 K": -184}, "undoped_seebeck_coefficient_by_axis_microvolt_per_K": {"best conducting": {"600 K": -253, "900 K": -151}, "second": {"600 K": 77, "900 K": 113}, "third": {"600 K": -207, "900 K": -125}}, "undoped_conductivity_over_relaxation_time_1e18_per_ohm_m_s": {"600 K": 0.00018, "900 K": 0.0076}, "undoped_conductivity_over_relaxation_time_by_axis_1e18_per_ohm_m_s": {"best conducting": {"600 K": 0.00023, "900 K": 0.01}, "second": {"600 K": 0.00019, "900 K": 0.0082}, "third": {"600 K": 0.00011, "900 K": 0.0046}}, "undoped_carriers_of_each_sign_per_cm3": {"600 K": 1100000000000000.0, "900 K": 5.3e+16}, "fermi_level_below_the_valence_band_top_eV": {"300 K": [-0.05, 0.03, 0.18, null], "600 K": [-0.15, -0.02, 0.17, null], "900 K": [-0.28, -0.09, 0.14, null]}, "conductivity_mass_in_electron_masses": {"300 K": [0.38, 0.39, 0.43, null], "600 K": [0.4, 0.41, 0.44, null], "900 K": [0.43, 0.43, 0.46, null]}, "seebeck_mass_in_electron_masses": {"300 K": [0.4, 0.4, 0.42, null], "600 K": [0.41, 0.41, 0.42, null], "900 K": [0.42, 0.42, 0.43, null]}, "highest_power_factor_over_relaxation_time_1e10_W_per_m_K2_s": {"300 K": 2.7, "600 K": 7.5, "900 K": 13}, "doping_at_that_power_factor_per_cm3": {"300 K": 2e+19, "600 K": 6e+19, "900 K": 1e+20}, "seebeck_coefficient_at_that_power_factor_microvolt_per_K": {"300 K": 131, "600 K": 135, "900 K": 138}, "gap_of_these_bands_eV": 0.98}, "structure": {"cell": {"a": 6.548, "b": 6.554, "c": 6.588, "alpha": 114.93, "beta": 111.56, "gamma": 101.66}, "sites": [["Ag", "1a", 0, 0, 0], ["Ag", "1a", 0.3433, 0.345, 0.9649], ["Ba", "1a", 0.679, 0.1716, 0.4743], ["Sn", "1a", 0.172, 0.6846, 0.4747], ["Se", "1a", 0.2008, 0.7072, 0.8784], ["Se", "1a", 0.5437, 0.6413, 0.4636], ["Se", "1a", 0.8009, 0.3023, 0.0711], ["S", "1a", 0.156, 0.0539, 0.4882]], "relaxed_in": "r²SCAN+rVV10", "starting_structure": "a calculated one from the Open Quantum Materials Database"}, "ground_state": {"method": "r²SCAN+rVV10", "program": "dft", "energy_above_hull_meV_per_atom": 4, "magnetic_order": "none"}, "notes_on_the_results": {"notes": ["The bands are r²SCAN's, corrected by a fit to HSE06's own levels at 44 k-points. Near the edges the fit misses a point that is left out of it by about 1 meV, on average.", "The bands have a gap of 0.98 eV, against a gap of 0.51 eV in r²SCAN with spin–orbit coupling.", "Within 0.3 eV of their top, the valence bands have maxima at the zone-boundary point k = (0.5, 0.5, −0.5) (one valley). Here k is in the reciprocal axes of the conventional cell. Valleys with a barrier of under 15 meV between them count as one.", "The undoped values hang on the gap, and the coefficient above all on the assumption that electrons and holes have the same relaxation time. At 600 and 900 K they hold only for a perfect crystal, since a real one's defects can outnumber so few carriers. At 300 K the gap is too wide for the sums to give them.", "A null Seebeck coefficient at one doping is where the Fermi level would lie over 0.5 eV beyond the gap, which wasn't calculated."]}, "run_times": {"this_property": ["r²SCAN single point (8 atoms, 4×4×4 k-mesh): 17 s on 4 vCPUs (AMD EPYC).", "r²SCAN single point (8 atoms, 6×6×6 k-mesh): 13 s on 16 vCPUs (AMD EPYC).", "r²SCAN single point with band energies (8 atoms, 5×5×5 k-mesh, bands at 260 k-points): 26 s on 16 vCPUs (AMD EPYC).", "r²SCAN single point with band energies (8 atoms, 5×5×5 k-mesh, bands at 14 k-points): 33 s on 4 vCPUs (AMD EPYC).", "r²SCAN+SOC single point with band energies, 7 runs (8 atoms, 96 k-points): from 23 s (bands at 14 k-points) to 66 s (bands at 112 k-points) on 16 vCPUs (AMD EPYC), summing to 5.2 min.", "Gaussian-process model of a hybrid's correction to the bands, 3 runs: 1 to 2 s each on 4 vCPUs (AMD EPYC), summing to 4 s.", "HSE06+SOC single point with band energies, 2 runs (8 atoms, 3×3×3 k-mesh, light settings): 95 s (bands at 12 k-points) and 2.3 min (bands at 18 k-points) on 16 vCPUs (AMD EPYC).", "BoltzTraP2, band interpolation and Boltzmann transport (8 atoms, 4 bands, 377 irreducible k-points): 7 s on 4 vCPUs (AMD EPYC).", "BoltzTraP2, band interpolation and search for valleys (8 atoms, 4 bands, 377 irreducible k-points): 5 s on 4 vCPUs (AMD EPYC).", "Together these used 2.7 vCPU-hours."]}}